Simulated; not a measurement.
{"formula": "LaHf2Ni9", "space_group": "R-3m", "property": "magnetic ground state among collinear orders", "method": {"name": "r²SCAN", "program": "dft", "known_error": "On metals of V to Ni other than oxides and halides in our tests, it told rightly whether a magnet has a net moment or is an antiferromagnet in 82 of 96, made strong magnets' net moments 14% too large on average, and gave moments to 13 of 22 that have no magnetic order. Its competing phases and elements may have used any of our builds. Put on one zero, their energies agreed within 0.13 meV per atom in nine of ten, but about one magnetic run in fifty ended in another state."}, "notes": ["The moments are spins alone, and a site's is that within a sphere whose radius is about 0.4 of its atom's shortest bond.", "A label such as Ni1 counts that element's sites, in the structure's order.", "The values with spin–orbit coupling rest on a further run, with no atom moved and the spins started along c. All the others leave it out.", "Moments that are too large can reverse the polarisation's sign, as they do in iron.", "In our tests r²SCAN made most magnetic metals' net moments too large, a few by over half. A weak moment can be several times too large, and even a large one may not be real."], "caution": "Some of these results are doubtful; see the notes after them.", "values": {"magnetic_order": "ferromagnetic", "kind_of_order_is_decided_in_this_method": false, "net_moment_μB_per_formula_unit": 0.48, "magnetisation_T": 0.034, "site_moments_μB": {"Ni1": 0.12, "Ni2": 0.06, "Ni3": 0.08}, "spin_polarisation_at_fermi_level_percent": -41, "with_spin_orbit": {"sizes_of_spin_moments_μB": {"Ni": 0.1}, "net_spin_moment_μB_per_formula_unit": 0.62}, "without_it_on_the_same_k_points": {"sizes_of_spin_moments_μB": {"Ni": 0.11}, "net_spin_moment_μB_per_formula_unit": 0.64}, "list_of_orders": [{"order": "parallel spins", "energy_meV_per_magnetic_atom": 0}, {"order": "no moments", "energy_meV_per_magnetic_atom": 0.8}]}, "structure": {"cell": {"a": 4.884, "c": 23.662}, "sites": [["La", "3a", 0, 0, 0], ["Hf", "6c", 0, 0, 0.1416], ["Ni", "3b", 0, 0, 0.5], ["Ni", "6c", 0, 0, 0.3334], ["Ni", "18h", 0.164, 0.836, 0.2461]], "relaxed_in": "r²SCAN", "starting_structure": "a calculated one from the Alexandria database"}, "ground_state": {"method": "r²SCAN", "program": "dft", "energy_above_hull_meV_per_atom": 54}, "notes_on_the_results": {"notes": ["By their coarse meshes of k-points, the list's energies can be several meV off.", "The polarisation is averaged over about 0.1 eV, and is negative since it favours the minority spin.", "The magnetic order is undecided, since the lowest states are too close to rank with confidence. One of them has no moments, and the values are for another. DFT often gives a metal weak moments that the real one lacks, so this one's may not be real.", "This is the lowest state found from eight collinear starts. The list's distances and energies, per magnetic atom, are from rougher runs with fewer k-points, on the structure relaxed from parallel spins. With the full k-points, and relaxed only where that promised a gain, the best other state lies 0.6 meV per magnetic atom higher. The atoms that count as magnetic here are 7/9 of the Ni.", "Its states at the Fermi level have no value with spin–orbit coupling, since the ground state and the further runs with it and without it don't all have the same net moment, which may or may not be the coupling's doing."]}}